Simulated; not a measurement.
{"material": "amorphous Y₀.₇P₀.₃O₁.₈ on GaN", "family": "amorphous insulators on GaN and silicon carbide", "design": {"channel": "GaN", "host": "Y", "guest": "P", "share": 0.3, "nitrogen": 0}, "what": "one periodic stack of amorphous Y₀.₇P₀.₃O₁.₈ and GaN(0001), with two interfaces", "formula": "Ga120Y28H18N120O81P12", "method": "Quenched from the melt with the learned potential PET-MAD, and partly relaxed in r²SCAN with the channel's inner planes held. The barriers use this stack's line-up, HSE06 edges for the channel, and dielectric-dependent PBE0 edges for the vibrating glass. The channel is two mirrored halves, whose backs are capped with hydrogen and face each other across a gap.", "check_against_measurements": {"summary": "Barriers for holes were compared with 18 photoemission values from three groups, mostly of simple oxides on GaN. A change of insulator within one group's values was 0.63 eV off, against 1.03 eV for predicting no change, but among the metal oxides alone it was hardly better than predicting no change. Barriers for electrons failed the same check (1.6 eV off, no better than no change), and oxynitrides, the interface's own dipole and the other properties are unchecked.", "properties": {"barrier for holes": {"bar": "missed, with an error in a change of 0.63 eV, where 0.5 was allowed and predicting no change gives 1.03", "least_change_taken_as_resolved": "0.65 eV"}}, "failed": {"barrier for electrons": "an error in a change of 1.63 eV, against a bar of 0.50 and 1.60 for predicting no change"}}, "known_limit": "Against 12 measured cases on GaN and SiC, ten of this method's conduction edges were within about 0.8 eV, as often high as low. MgO's was about 3 eV too low, and that of an oxide of Al and Ti 1.5 eV too high. So a change in the barrier for electrons between insulators was no better than predicting none.", "caveats": ["By our own rule, a cell is partly crystallised if its cations' strongest Bragg peak is over half a perfect crystal's. Glassy ones have 0.15 to 0.4 of it, and some lie between.", "The hybrid's gaps of these glasses can miss those of real films by about 2 eV either way. Silica's is 9.9 eV against a measured 8.9 (Afanas'ev and Stesmans, 2000), and MgO's barriers on GaN are 2.3 eV for holes and 0.1 for electrons, against a measured 1.2 and 2.8 (Supardan and colleagues, 2019)."], "quench_ps": 13.8, "partly_crystallised": false, "strongest_bragg_peak_of_the_cations": 0.209, "barriers_ev": {"electrons": 3.052, "holes": 0.852}, "r2scan_gap_at_one_k_point_ev": 2.326, "largest_force_left_ev_angstrom": 0.057, "structure_from_learned_potential": {"lattice_angstrom": [[9.567, 5.524, 0.0], [-9.567, 5.524, 0.0], [0.0, 0.0, 47.187]], "sites_fractional": [["Ga", 0.002, 0.5003, 0.5958], ["Ga", 0.1659, 0.8298, 0.5964], ["Ga", 0.9979, 0.9959, 0.5927], ["Ga", 0.17, 0.3323, 0.5919], ["Ga", 0.3378, 0.665, 0.5932], ["Ga", 0.3344, 0.1651, 0.5926], ["Ga", 0.5012, 0.496, 0.5907], ["Ga", 0.6671, 0.841, 0.5952], ["Ga", 0.4938, 0.9943, 0.5954], ["Ga", 0.6685, 0.3206, 0.5966], ["Ga", 0.8278, 0.6561, 0.596], ["Ga", 0.8442, 0.1682, 0.5951], ["N", 0.1692, 0.6666, 0.5814], ["N", 0.329, 0.9971, 0.5812], ["N", 0.1673, 0.1637, 0.5802], ["N", 0.3353, 0.4967, 0.5793], ["N", 0.4997, 0.8335, 0.5802], ["N", 0.5051, 0.3292, 0.581], ["N", 0.6666, 0.6687, 0.5824], ["N", 0.8344, 0.9991, 0.5801], ["N", 0.669, 0.1576, 0.5816], ["N", 0.8305, 0.4924, 0.5817], ["N", 0.9966, 0.825, 0.582], ["N", 0.0055, 0.3364, 0.5809], ["Ga", 0.1666, 0.6668, 0.54], ["Ga", 0.3327, 0.9987, 0.5396], ["Ga", 0.1666, 0.166, 0.5388], ["Ga", 0.3332, 0.5001, 0.5384], ["Ga", 0.5004, 0.834, 0.5394], ["Ga", 0.5016, 0.3323, 0.5392], ["Ga", 0.668, 0.6685, 0.5399], ["Ga", 0.8329, 0.0001, 0.5393], ["Ga", 0.667, 0.1652, 0.5402], ["Ga", 0.8328, 0.4987, 0.5403], ["Ga", 0.9998, 0.8315, 0.5401], ["Ga", 1.0, 0.3339, 0.5395], ["N", 0.0, 0.5, 0.526], ["N", 0.1667, 0.8333, 0.526], ["N", 0.0, 0.0, 0.526], ["N", 0.1667, 0.3333, 0.526], ["N", 0.3333, 0.6667, 0.526], ["N", 0.3333, 0.1667, 0.526], ["N", 0.5, 0.5, 0.526], ["N", 0.6667, 0.8333, 0.526], ["N", 0.5, 0.0, 0.526], ["N", 0.6667, 0.3333, 0.526], ["N", 0.8333, 0.6667, 0.526], ["N", 0.8333, 0.1667, 0.526], ["Ga", 0.0, 0.5, 0.4845], ["Ga", 0.1667, 0.8333, 0.4845], ["Ga", 0.0, 0.0, 0.4845], ["Ga", 0.1667, 0.3333, 0.4845], ["Ga", 0.3333, 0.6667, 0.4845], ["Ga", 0.3333, 0.1667, 0.4845], ["Ga", 0.5, 0.5, 0.4845], ["Ga", 0.6667, 0.8333, 0.4845], ["Ga", 0.5, 0.0, 0.4845], ["Ga", 0.6667, 0.3333, 0.4845], ["Ga", 0.8333, 0.6667, 0.4845], ["Ga", 0.8333, 0.1667, 0.4845], ["N", 0.1667, 0.6667, 0.471], ["N", 0.3333, 1.0, 0.471], ["N", 0.1667, 0.1667, 0.471], ["N", 0.3333, 0.5, 0.471], ["N", 0.5, 0.8333, 0.471], ["N", 0.5, 0.3333, 0.471], ["N", 0.6667, 0.6667, 0.471], ["N", 0.8333, 1.0, 0.471], ["N", 0.6667, 0.1667, 0.471], ["N", 0.8333, 0.5, 0.471], ["N", 0.0, 0.8333, 0.471], ["N", 1.0, 0.3333, 0.471], ["Ga", 0.1667, 0.6667, 0.4295], ["Ga", 0.3333, 1.0, 0.4295], ["Ga", 0.1667, 0.1667, 0.4295], ["Ga", 0.3333, 0.5, 0.4295], ["Ga", 0.5, 0.8333, 0.4295], ["Ga", 0.5, 0.3333, 0.4295], ["Ga", 0.6667, 0.6667, 0.4295], ["Ga", 0.8333, 1.0, 0.4295], ["Ga", 0.6667, 0.1667, 0.4295], ["Ga", 0.8333, 0.5, 0.4295], ["Ga", 0.0, 0.8333, 0.4295], ["Ga", 1.0, 0.3333, 0.4295], ["N", 0.0, 0.5, 0.4159], ["N", 0.1667, 0.8333, 0.4159], ["N", 0.0, 0.0, 0.4159], ["N", 0.1667, 0.3333, 0.4159], ["N", 0.3333, 0.6667, 0.4159], ["N", 0.3333, 0.1667, 0.4159], ["N", 0.5, 0.5, 0.4159], ["N", 0.6667, 0.8333, 0.4159], ["N", 0.5, 0.0, 0.4159], ["N", 0.6667, 0.3333, 0.4159], ["N", 0.8333, 0.6667, 0.4159], ["N", 0.8333, 0.1667, 0.4159], ["Ga", 0.0, 0.5, 0.3744], ["Ga", 0.1667, 0.8333, 0.3744], ["Ga", 0.0, 0.0, 0.3744], ["Ga", 0.1667, 0.3333, 0.3744], ["Ga", 0.3333, 0.6667, 0.3744], ["Ga", 0.3333, 0.1667, 0.3744], ["Ga", 0.5, 0.5, 0.3744], ["Ga", 0.6667, 0.8333, 0.3744], ["Ga", 0.5, 0.0, 0.3744], ["Ga", 0.6667, 0.3333, 0.3744], ["Ga", 0.8333, 0.6667, 0.3744], ["Ga", 0.8333, 0.1667, 0.3744], ["N", 0.1667, 0.6667, 0.3609], ["N", 0.3333, 1.0, 0.3609], ["N", 0.1667, 0.1667, 0.3609], ["N", 0.3333, 0.5, 0.3609], ["N", 0.5, 0.8333, 0.3609], ["N", 0.5, 0.3333, 0.3609], ["N", 0.6667, 0.6667, 0.3609], ["N", 0.8333, 1.0, 0.3609], ["N", 0.6667, 0.1667, 0.3609], ["N", 0.8333, 0.5, 0.3609], ["N", 0.0, 0.8333, 0.3609], ["N", 1.0, 0.3333, 0.3609], ["H", 0.3333, 1.0, 0.3393], ["H", 0.1667, 0.1667, 0.3393], ["H", 0.3333, 0.5, 0.3393], ["H", 0.5, 0.8333, 0.3393], ["H", 0.6667, 0.6667, 0.3393], ["H", 0.6667, 0.1667, 0.3393], ["H", 0.8333, 0.5, 0.3393], ["H", 0.0, 0.8333, 0.3393], ["H", 1.0, 0.3333, 0.3393], ["Ga", 0.9994, 0.5024, 0.0022], ["Ga", 0.1658, 0.8382, 0.004], ["Ga", 0.0027, 0.0048, 0.9966], ["Ga", 0.1672, 0.3379, 0.9996], ["Ga", 0.3306, 0.6706, 0.0024], ["Ga", 0.3351, 0.1716, 0.9996], ["Ga", 0.5044, 0.5095, 0.9972], ["Ga", 0.6674, 0.8372, 0.0], ["Ga", 0.5009, 0.0046, 0.0042], ["Ga", 0.6657, 0.3348, 0.0019], ["Ga", 0.8319, 0.6675, 0.9977], ["Ga", 0.8343, 0.1682, 0.9976], ["N", 0.1655, 0.6696, 0.0154], ["N", 0.3329, 0.0055, 0.0147], ["N", 0.1693, 0.1705, 0.0126], ["N", 0.3356, 0.5058, 0.0131], ["N", 0.4977, 0.8353, 0.0141], ["N", 0.4992, 0.3395, 0.0128], ["N", 0.669, 0.6708, 0.0132], ["N", 0.8369, 0.0038, 0.0127], ["N", 0.6708, 0.1705, 0.0145], ["N", 0.8319, 0.5019, 0.0133], ["N", 0.9966, 0.8356, 0.0128], ["N", 0.9983, 0.3352, 0.0133], ["Ga", 0.1667, 0.6666, 0.0563], ["Ga", 0.3333, 0.0015, 0.056], ["Ga", 0.1665, 0.1665, 0.0543], ["Ga", 0.3341, 0.5001, 0.0547], ["Ga", 0.5004, 0.8331, 0.0557], ["Ga", 0.4993, 0.3346, 0.0546], ["Ga", 0.6669, 0.6668, 0.0544], ["Ga", 0.8346, 0.0009, 0.0541], ["Ga", 0.6691, 0.168, 0.0555], ["Ga", 0.8331, 0.501, 0.055], ["Ga", 0.9977, 0.8338, 0.0545], ["Ga", 0.9994, 0.3326, 0.0548], ["N", 0.0, 0.5, 0.0686], ["N", 0.1667, 0.8333, 0.0686], ["N", 0.0, 0.0, 0.0686], ["N", 0.1667, 0.3333, 0.0686], ["N", 0.3333, 0.6667, 0.0686], ["N", 0.3333, 0.1667, 0.0686], ["N", 0.5, 0.5, 0.0686], ["N", 0.6667, 0.8333, 0.0686], ["N", 0.5, 0.0, 0.0686], ["N", 0.6667, 0.3333, 0.0686], ["N", 0.8333, 0.6667, 0.0686], ["N", 0.8333, 0.1667, 0.0686], ["Ga", 0.0, 0.5, 0.1101], ["Ga", 0.1667, 0.8333, 0.1101], ["Ga", 0.0, 0.0, 0.1101], ["Ga", 0.1667, 0.3333, 0.1101], ["Ga", 0.3333, 0.6667, 0.1101], ["Ga", 0.3333, 0.1667, 0.1101], ["Ga", 0.5, 0.5, 0.1101], ["Ga", 0.6667, 0.8333, 0.1101], ["Ga", 0.5, 0.0, 0.1101], ["Ga", 0.6667, 0.3333, 0.1101], ["Ga", 0.8333, 0.6667, 0.1101], ["Ga", 0.8333, 0.1667, 0.1101], ["N", 0.1667, 0.6667, 0.1236], ["N", 0.3333, 1.0, 0.1236], ["N", 0.1667, 0.1667, 0.1236], ["N", 0.3333, 0.5, 0.1236], ["N", 0.5, 0.8333, 0.1236], ["N", 0.5, 0.3333, 0.1236], ["N", 0.6667, 0.6667, 0.1236], ["N", 0.8333, 1.0, 0.1236], ["N", 0.6667, 0.1667, 0.1236], ["N", 0.8333, 0.5, 0.1236], ["N", 0.0, 0.8333, 0.1236], ["N", 1.0, 0.3333, 0.1236], ["Ga", 0.1667, 0.6667, 0.1651], ["Ga", 0.3333, 1.0, 0.1651], ["Ga", 0.1667, 0.1667, 0.1651], ["Ga", 0.3333, 0.5, 0.1651], ["Ga", 0.5, 0.8333, 0.1651], ["Ga", 0.5, 0.3333, 0.1651], ["Ga", 0.6667, 0.6667, 0.1651], ["Ga", 0.8333, 1.0, 0.1651], ["Ga", 0.6667, 0.1667, 0.1651], ["Ga", 0.8333, 0.5, 0.1651], ["Ga", 0.0, 0.8333, 0.1651], ["Ga", 1.0, 0.3333, 0.1651], ["N", 0.0, 0.5, 0.1787], ["N", 0.1667, 0.8333, 0.1787], ["N", 0.0, 0.0, 0.1787], ["N", 0.1667, 0.3333, 0.1787], ["N", 0.3333, 0.6667, 0.1787], ["N", 0.3333, 0.1667, 0.1787], ["N", 0.5, 0.5, 0.1787], ["N", 0.6667, 0.8333, 0.1787], ["N", 0.5, 0.0, 0.1787], ["N", 0.6667, 0.3333, 0.1787], ["N", 0.8333, 0.6667, 0.1787], ["N", 0.8333, 0.1667, 0.1787], ["Ga", 0.0, 0.5, 0.2202], ["Ga", 0.1667, 0.8333, 0.2202], ["Ga", 0.0, 0.0, 0.2202], ["Ga", 0.1667, 0.3333, 0.2202], ["Ga", 0.3333, 0.6667, 0.2202], ["Ga", 0.3333, 0.1667, 0.2202], ["Ga", 0.5, 0.5, 0.2202], ["Ga", 0.6667, 0.8333, 0.2202], ["Ga", 0.5, 0.0, 0.2202], ["Ga", 0.6667, 0.3333, 0.2202], ["Ga", 0.8333, 0.6667, 0.2202], ["Ga", 0.8333, 0.1667, 0.2202], ["N", 0.1667, 0.6667, 0.2337], ["N", 0.3333, 1.0, 0.2337], ["N", 0.1667, 0.1667, 0.2337], ["N", 0.3333, 0.5, 0.2337], ["N", 0.5, 0.8333, 0.2337], ["N", 0.5, 0.3333, 0.2337], ["N", 0.6667, 0.6667, 0.2337], ["N", 0.8333, 1.0, 0.2337], ["N", 0.6667, 0.1667, 0.2337], ["N", 0.8333, 0.5, 0.2337], ["N", 0.0, 0.8333, 0.2337], ["N", 1.0, 0.3333, 0.2337], ["H", 0.3333, 1.0, 0.2553], ["H", 0.1667, 0.1667, 0.2553], ["H", 0.3333, 0.5, 0.2553], ["H", 0.5, 0.8333, 0.2553], ["H", 0.6667, 0.6667, 0.2553], ["H", 0.6667, 0.1667, 0.2553], ["H", 0.8333, 0.5, 0.2553], ["H", 0.0, 0.8333, 0.2553], ["H", 1.0, 0.3333, 0.2553], ["Y", 0.6054, 0.2202, 0.7182], ["Y", 0.4114, 0.8276, 0.7156], ["O", 0.4958, 0.7152, 0.9105], ["O", 0.6295, 0.8298, 0.8075], ["O", 0.6556, 0.8637, 0.6341], ["O", 0.3726, 0.1596, 0.9588], ["O", 0.6378, 0.3043, 0.9623], ["O", 0.9607, 0.6988, 0.7458], ["O", 0.5084, 0.0353, 0.965], ["O", 0.5027, 0.9005, 0.7602], ["O", 0.833, 0.1612, 0.9588], ["Y", 0.7072, 0.7294, 0.9312], ["O", 0.7456, 0.2489, 0.8657], ["Y", 0.5224, 0.1158, 0.873], ["O", 0.6561, 0.8546, 0.7218], ["O", 0.8231, 0.6539, 0.9589], ["Y", 0.1632, 0.6358, 0.8365], ["O", 0.3477, 0.2014, 0.6343], ["O", 0.8187, 0.0433, 0.8352], ["O", 0.2165, 0.3679, 0.9062], ["O", 0.412, 0.5305, 0.7988], ["O", 0.1256, 0.6921, 0.9201], ["P", 0.7863, 0.9302, 0.8138], ["O", 0.9244, 0.9709, 0.727], ["O", 0.2841, 0.6744, 0.96], ["Y", 0.3204, 0.4575, 0.7171], ["O", 0.5503, 0.937, 0.8878], ["P", 0.5091, 0.7828, 0.8805], ["Y", 0.1115, 0.5915, 0.7618], ["O", 0.3763, 0.7138, 0.863], ["Y", 0.1288, 0.9129, 0.7258], ["Y", 0.6767, 0.0732, 0.6542], ["Y", 0.8947, 0.9714, 0.8733], ["O", 0.0316, 0.6308, 0.8], ["O", 0.2078, 0.323, 0.6323], ["Y", 0.61, 0.633, 0.8288], ["O", 0.7932, 0.7795, 0.6903], ["O", 0.246, 0.2674, 0.7967], ["P", 0.2577, 0.4095, 0.8042], ["Y", 0.3368, 0.5197, 0.9356], ["O", 0.0788, 0.3395, 0.6939], ["O", 0.6457, 0.8412, 0.9621], ["O", 0.5308, 0.561, 0.7326], ["O", 0.3697, 0.0968, 0.7215], ["O", 0.1729, 0.8244, 0.9639], ["O", 0.8188, 0.0158, 0.6841], ["P", 0.8953, 0.3243, 0.8777], ["O", 0.3804, 0.6571, 0.6859], ["O", 0.2557, 0.8283, 0.7516], ["O", 0.8096, 0.6342, 0.6355], ["O", 0.1394, 0.045, 0.8492], ["Y", 0.5383, 0.7074, 0.7648], ["O", 0.354, 0.6495, 0.6312], ["P", 0.797, 0.9042, 0.707], ["O", 0.1623, 0.8297, 0.6363], ["Y", 0.0268, 0.1553, 0.6631], ["Y", 0.3661, 0.1932, 0.7644], ["O", 0.9645, 0.3829, 0.7361], ["O", 0.2648, 0.9817, 0.8875], ["O", 0.8228, 0.2739, 0.6909], ["Y", 0.0217, 0.1975, 0.9305], ["O", 0.6758, 0.2843, 0.6348], ["O", 0.6476, 0.5111, 0.905], ["O", 0.133, 0.8136, 0.847], ["Y", 0.1963, 0.6537, 0.6589], ["O", 0.5398, 0.148, 0.9206], ["O", 0.0077, 0.5139, 0.6343], ["O", 0.2343, 0.8197, 0.6914], ["O", 0.3451, 0.3482, 0.6758], ["O", 0.0111, 0.5247, 0.6912], ["O", 0.9459, 0.2163, 0.8822], ["O", 0.0203, 0.5549, 0.9629], ["O", 0.7155, 0.6543, 0.7821], ["O", 0.6365, 0.7833, 0.8664], ["O", 0.1208, 0.9956, 0.7678], ["O", 0.1206, 0.0033, 0.682], ["Y", 0.3345, 0.0174, 0.668], ["O", 0.3184, 0.6232, 0.7427], ["P", 0.5126, 0.1678, 0.9511], ["O", 0.466, 0.4971, 0.8678], ["O", 0.8879, 0.3788, 0.9078], ["P", 0.5722, 0.4508, 0.8764], ["P", 0.3456, 0.3349, 0.6442], ["O", 0.0348, 0.0228, 0.9584], ["Y", 0.6582, 0.0017, 0.9338], ["O", 0.6884, 0.4244, 0.6991], ["P", 0.3721, 0.8865, 0.7761], ["Y", 0.9544, 0.7766, 0.7895], ["Y", 0.107, 0.9334, 0.9239], ["P", 0.2219, 0.9685, 0.8554], ["O", 0.1687, 0.356, 0.9617], ["O", 0.2354, 0.2619, 0.739], ["O", 0.3991, 0.0281, 0.7848], ["Y", 0.9735, 0.8309, 0.6558], ["O", 0.8849, 0.1778, 0.6334], ["O", 0.8399, 0.833, 0.8277], ["O", 0.5906, 0.3266, 0.755], ["O", 0.3638, 0.0406, 0.8401], ["O", 0.6797, 0.5013, 0.8523], ["O", 0.9969, 0.4508, 0.8596], ["Y", 0.8714, 0.561, 0.9213], ["P", 0.1539, 0.6855, 0.9513], ["Y", 0.5344, 0.6752, 0.6567], ["O", 0.9969, 0.9973, 0.6313], ["O", 0.8632, 0.9845, 0.7857], ["Y", 0.8097, 0.4565, 0.6603], ["O", 0.4752, 0.4673, 0.6319], ["O", 0.1505, 0.4254, 0.7859], ["Y", 0.2434, 0.2773, 0.8705], ["O", 0.8012, 0.9547, 0.9141], ["O", 0.469, 0.9932, 0.6338], ["O", 0.5331, 0.0299, 0.6898], ["O", 0.2226, 0.412, 0.8356], ["O", 0.088, 0.0894, 0.9003], ["P", 0.9684, 0.3787, 0.7036], ["O", 0.3194, 0.7672, 0.7977], ["Y", 0.7131, 0.5446, 0.74], ["O", 0.9106, 0.7723, 0.9064], ["O", 0.4748, 0.2901, 0.8781], ["O", 0.51, 0.5383, 0.959], ["Y", 0.0508, 0.1466, 0.7633]]}, "structure_after_r2scan": {"lattice_angstrom": [[9.567, 5.524, 0.0], [-9.567, 5.524, 0.0], [0.0, 0.0, 47.187]], "sites_fractional": [["Ga", 0.0016, 0.5004, 0.596], ["Ga", 0.1663, 0.83, 0.5966], ["Ga", 0.9978, 0.9953, 0.5932], ["Ga", 0.1695, 0.3317, 0.5923], ["Ga", 0.3367, 0.6646, 0.593], ["Ga", 0.3344, 0.165, 0.5928], ["Ga", 0.5012, 0.4954, 0.5909], ["Ga", 0.667, 0.8405, 0.5953], ["Ga", 0.4945, 0.9947, 0.5958], ["Ga", 0.6691, 0.3207, 0.5968], ["Ga", 0.8284, 0.6567, 0.5965], ["Ga", 0.8447, 0.1678, 0.5957], ["N", 0.1688, 0.6666, 0.5814], ["N", 0.3297, 0.9976, 0.5814], ["N", 0.1673, 0.1635, 0.5804], ["N", 0.3351, 0.496, 0.5794], ["N", 0.4995, 0.8333, 0.5803], ["N", 0.505, 0.3289, 0.5811], ["N", 0.6664, 0.668, 0.5825], ["N", 0.8347, 0.9989, 0.5802], ["N", 0.6697, 0.1576, 0.5817], ["N", 0.8305, 0.493, 0.5818], ["N", 0.997, 0.8251, 0.582], ["N", 0.0057, 0.3363, 0.5811], ["Ga", 0.1665, 0.6668, 0.5401], ["Ga", 0.3327, 0.9987, 0.5398], ["Ga", 0.1665, 0.166, 0.5391], ["Ga", 0.3331, 0.4999, 0.5386], ["Ga", 0.5004, 0.8342, 0.5396], ["Ga", 0.5017, 0.3322, 0.5394], ["Ga", 0.6681, 0.6685, 0.5401], ["Ga", 0.833, 0.0002, 0.5395], ["Ga", 0.6671, 0.1651, 0.5405], ["Ga", 0.8327, 0.4989, 0.5404], ["Ga", 0.9997, 0.8315, 0.5403], ["Ga", 1.0, 0.334, 0.5397], ["N", 0.0, 0.5, 0.526], ["N", 0.1667, 0.8333, 0.526], ["N", 0.0, 0.0, 0.526], ["N", 0.1667, 0.3333, 0.526], ["N", 0.3333, 0.6667, 0.526], ["N", 0.3333, 0.1667, 0.526], ["N", 0.5, 0.5, 0.526], ["N", 0.6667, 0.8333, 0.526], ["N", 0.5, 0.0, 0.526], ["N", 0.6667, 0.3333, 0.526], ["N", 0.8333, 0.6667, 0.526], ["N", 0.8333, 0.1667, 0.526], ["Ga", 0.0, 0.5, 0.4845], ["Ga", 0.1667, 0.8333, 0.4845], ["Ga", 0.0, 0.0, 0.4845], ["Ga", 0.1667, 0.3333, 0.4845], ["Ga", 0.3333, 0.6667, 0.4845], ["Ga", 0.3333, 0.1667, 0.4845], ["Ga", 0.5, 0.5, 0.4845], ["Ga", 0.6667, 0.8333, 0.4845], ["Ga", 0.5, 0.0, 0.4845], ["Ga", 0.6667, 0.3333, 0.4845], ["Ga", 0.8333, 0.6667, 0.4845], ["Ga", 0.8333, 0.1667, 0.4845], ["N", 0.1667, 0.6667, 0.471], ["N", 0.3333, 1.0, 0.471], ["N", 0.1667, 0.1667, 0.471], ["N", 0.3333, 0.5, 0.471], ["N", 0.5, 0.8333, 0.471], ["N", 0.5, 0.3333, 0.471], ["N", 0.6667, 0.6667, 0.471], ["N", 0.8333, 1.0, 0.471], ["N", 0.6667, 0.1667, 0.471], ["N", 0.8333, 0.5, 0.471], ["N", 0.0, 0.8333, 0.471], ["N", 1.0, 0.3333, 0.471], ["Ga", 0.1667, 0.6667, 0.4295], ["Ga", 0.3333, 1.0, 0.4295], ["Ga", 0.1667, 0.1667, 0.4295], ["Ga", 0.3333, 0.5, 0.4295], ["Ga", 0.5, 0.8333, 0.4295], ["Ga", 0.5, 0.3333, 0.4295], ["Ga", 0.6667, 0.6667, 0.4295], ["Ga", 0.8333, 1.0, 0.4295], ["Ga", 0.6667, 0.1667, 0.4295], ["Ga", 0.8333, 0.5, 0.4295], ["Ga", 0.0, 0.8333, 0.4295], ["Ga", 1.0, 0.3333, 0.4295], ["N", 0.0, 0.5, 0.4159], ["N", 0.1667, 0.8333, 0.4159], ["N", 0.0, 0.0, 0.4159], ["N", 0.1667, 0.3333, 0.4159], ["N", 0.3333, 0.6667, 0.4159], ["N", 0.3333, 0.1667, 0.4159], ["N", 0.5, 0.5, 0.4159], ["N", 0.6667, 0.8333, 0.4159], ["N", 0.5, 0.0, 0.4159], ["N", 0.6667, 0.3333, 0.4159], ["N", 0.8333, 0.6667, 0.4159], ["N", 0.8333, 0.1667, 0.4159], ["Ga", 0.0, 0.5, 0.3744], ["Ga", 0.1667, 0.8333, 0.3744], ["Ga", 0.0, 0.0, 0.3744], ["Ga", 0.1667, 0.3333, 0.3744], ["Ga", 0.3333, 0.6667, 0.3744], ["Ga", 0.3333, 0.1667, 0.3744], ["Ga", 0.5, 0.5, 0.3744], ["Ga", 0.6667, 0.8333, 0.3744], ["Ga", 0.5, 0.0, 0.3744], ["Ga", 0.6667, 0.3333, 0.3744], ["Ga", 0.8333, 0.6667, 0.3744], ["Ga", 0.8333, 0.1667, 0.3744], ["N", 0.1667, 0.6667, 0.3609], ["N", 0.3333, 1.0, 0.3609], ["N", 0.1667, 0.1667, 0.3609], ["N", 0.3333, 0.5, 0.3609], ["N", 0.5, 0.8333, 0.3609], ["N", 0.5, 0.3333, 0.3609], ["N", 0.6667, 0.6667, 0.3609], ["N", 0.8333, 1.0, 0.3609], ["N", 0.6667, 0.1667, 0.3609], ["N", 0.8333, 0.5, 0.3609], ["N", 0.0, 0.8333, 0.3609], ["N", 1.0, 0.3333, 0.3609], ["H", 0.3333, 1.0, 0.3393], ["H", 0.1667, 0.1667, 0.3393], ["H", 0.3333, 0.5, 0.3393], ["H", 0.5, 0.8333, 0.3393], ["H", 0.6667, 0.6667, 0.3393], ["H", 0.6667, 0.1667, 0.3393], ["H", 0.8333, 0.5, 0.3393], ["H", 0.0, 0.8333, 0.3393], ["H", 1.0, 0.3333, 0.3393], ["Ga", 0.9981, 0.5018, 0.0021], ["Ga", 0.1647, 0.8375, 0.0038], ["Ga", 0.0016, 0.0041, 0.9966], ["Ga", 0.1661, 0.3373, 0.9994], ["Ga", 0.3295, 0.6702, 0.0019], ["Ga", 0.3338, 0.1708, 0.9995], ["Ga", 0.5028, 0.509, 0.997], ["Ga", 0.6664, 0.8368, 0.9998], ["Ga", 0.4998, 0.0039, 0.0041], ["Ga", 0.664, 0.3338, 0.0015], ["Ga", 0.8303, 0.6668, 0.9974], ["Ga", 0.8328, 0.1673, 0.9973], ["N", 0.1646, 0.6692, 0.0153], ["N", 0.3317, 0.0048, 0.0147], ["N", 0.1685, 0.1703, 0.0126], ["N", 0.3343, 0.5057, 0.013], ["N", 0.4966, 0.8349, 0.014], ["N", 0.4982, 0.339, 0.0128], ["N", 0.6679, 0.6703, 0.0131], ["N", 0.8359, 0.0034, 0.0127], ["N", 0.6696, 0.1701, 0.0145], ["N", 0.8305, 0.5009, 0.0131], ["N", 0.9958, 0.8347, 0.0128], ["N", 0.9973, 0.3347, 0.0131], ["Ga", 0.1666, 0.6666, 0.0562], ["Ga", 0.333, 0.0014, 0.0559], ["Ga", 0.1665, 0.1666, 0.0542], ["Ga", 0.334, 0.5001, 0.0545], ["Ga", 0.5001, 0.8329, 0.0555], ["Ga", 0.4992, 0.3346, 0.0545], ["Ga", 0.6668, 0.6668, 0.0542], ["Ga", 0.8344, 0.0009, 0.054], ["Ga", 0.6691, 0.1681, 0.0554], ["Ga", 0.8327, 0.5008, 0.0548], ["Ga", 0.9974, 0.8336, 0.0544], ["Ga", 0.9992, 0.3324, 0.0546], ["N", 0.0, 0.5, 0.0686], ["N", 0.1667, 0.8333, 0.0686], ["N", 0.0, 0.0, 0.0686], ["N", 0.1667, 0.3333, 0.0686], ["N", 0.3333, 0.6667, 0.0686], ["N", 0.3333, 0.1667, 0.0686], ["N", 0.5, 0.5, 0.0686], ["N", 0.6667, 0.8333, 0.0686], ["N", 0.5, 0.0, 0.0686], ["N", 0.6667, 0.3333, 0.0686], ["N", 0.8333, 0.6667, 0.0686], ["N", 0.8333, 0.1667, 0.0686], ["Ga", 0.0, 0.5, 0.1101], ["Ga", 0.1667, 0.8333, 0.1101], ["Ga", 0.0, 0.0, 0.1101], ["Ga", 0.1667, 0.3333, 0.1101], ["Ga", 0.3333, 0.6667, 0.1101], ["Ga", 0.3333, 0.1667, 0.1101], ["Ga", 0.5, 0.5, 0.1101], ["Ga", 0.6667, 0.8333, 0.1101], ["Ga", 0.5, 0.0, 0.1101], ["Ga", 0.6667, 0.3333, 0.1101], ["Ga", 0.8333, 0.6667, 0.1101], ["Ga", 0.8333, 0.1667, 0.1101], ["N", 0.1667, 0.6667, 0.1236], ["N", 0.3333, 1.0, 0.1236], ["N", 0.1667, 0.1667, 0.1236], ["N", 0.3333, 0.5, 0.1236], ["N", 0.5, 0.8333, 0.1236], ["N", 0.5, 0.3333, 0.1236], ["N", 0.6667, 0.6667, 0.1236], ["N", 0.8333, 1.0, 0.1236], ["N", 0.6667, 0.1667, 0.1236], ["N", 0.8333, 0.5, 0.1236], ["N", 0.0, 0.8333, 0.1236], ["N", 1.0, 0.3333, 0.1236], ["Ga", 0.1667, 0.6667, 0.1651], ["Ga", 0.3333, 1.0, 0.1651], ["Ga", 0.1667, 0.1667, 0.1651], ["Ga", 0.3333, 0.5, 0.1651], ["Ga", 0.5, 0.8333, 0.1651], ["Ga", 0.5, 0.3333, 0.1651], ["Ga", 0.6667, 0.6667, 0.1651], ["Ga", 0.8333, 1.0, 0.1651], ["Ga", 0.6667, 0.1667, 0.1651], ["Ga", 0.8333, 0.5, 0.1651], ["Ga", 0.0, 0.8333, 0.1651], ["Ga", 1.0, 0.3333, 0.1651], ["N", 0.0, 0.5, 0.1787], ["N", 0.1667, 0.8333, 0.1787], ["N", 0.0, 0.0, 0.1787], ["N", 0.1667, 0.3333, 0.1787], ["N", 0.3333, 0.6667, 0.1787], ["N", 0.3333, 0.1667, 0.1787], ["N", 0.5, 0.5, 0.1787], ["N", 0.6667, 0.8333, 0.1787], ["N", 0.5, 0.0, 0.1787], ["N", 0.6667, 0.3333, 0.1787], ["N", 0.8333, 0.6667, 0.1787], ["N", 0.8333, 0.1667, 0.1787], ["Ga", 0.0, 0.5, 0.2202], ["Ga", 0.1667, 0.8333, 0.2202], ["Ga", 0.0, 0.0, 0.2202], ["Ga", 0.1667, 0.3333, 0.2202], ["Ga", 0.3333, 0.6667, 0.2202], ["Ga", 0.3333, 0.1667, 0.2202], ["Ga", 0.5, 0.5, 0.2202], ["Ga", 0.6667, 0.8333, 0.2202], ["Ga", 0.5, 0.0, 0.2202], ["Ga", 0.6667, 0.3333, 0.2202], ["Ga", 0.8333, 0.6667, 0.2202], ["Ga", 0.8333, 0.1667, 0.2202], ["N", 0.1667, 0.6667, 0.2337], ["N", 0.3333, 1.0, 0.2337], ["N", 0.1667, 0.1667, 0.2337], ["N", 0.3333, 0.5, 0.2337], ["N", 0.5, 0.8333, 0.2337], ["N", 0.5, 0.3333, 0.2337], ["N", 0.6667, 0.6667, 0.2337], ["N", 0.8333, 1.0, 0.2337], ["N", 0.6667, 0.1667, 0.2337], ["N", 0.8333, 0.5, 0.2337], ["N", 0.0, 0.8333, 0.2337], ["N", 1.0, 0.3333, 0.2337], ["H", 0.3333, 1.0, 0.2553], ["H", 0.1667, 0.1667, 0.2553], ["H", 0.3333, 0.5, 0.2553], ["H", 0.5, 0.8333, 0.2553], ["H", 0.6667, 0.6667, 0.2553], ["H", 0.6667, 0.1667, 0.2553], ["H", 0.8333, 0.5, 0.2553], ["H", 0.0, 0.8333, 0.2553], ["H", 1.0, 0.3333, 0.2553], ["Y", 0.6064, 0.2178, 0.7189], ["Y", 0.4087, 0.8259, 0.716], ["O", 0.4927, 0.7169, 0.9106], ["O", 0.6356, 0.8277, 0.8069], ["O", 0.6536, 0.8608, 0.634], ["O", 0.3686, 0.1563, 0.9591], ["O", 0.6337, 0.3009, 0.9621], ["O", 0.9636, 0.6976, 0.7469], ["O", 0.5057, 0.0327, 0.965], ["O", 0.5026, 0.8956, 0.7601], ["O", 0.8284, 0.1583, 0.9587], ["Y", 0.7037, 0.7284, 0.9309], ["O", 0.7393, 0.2449, 0.8666], ["Y", 0.5145, 0.1141, 0.8727], ["O", 0.6647, 0.8508, 0.7228], ["O", 0.8195, 0.6521, 0.9588], ["Y", 0.1599, 0.6311, 0.8367], ["O", 0.3481, 0.2012, 0.6344], ["O", 0.8284, 0.0398, 0.8339], ["O", 0.2097, 0.3673, 0.9058], ["O", 0.4108, 0.5285, 0.7987], ["O", 0.1237, 0.6891, 0.9201], ["P", 0.7924, 0.921, 0.8137], ["O", 0.934, 0.9908, 0.7278], ["O", 0.2812, 0.6726, 0.96], ["Y", 0.3209, 0.4542, 0.718], ["O", 0.5457, 0.9366, 0.8873], ["P", 0.5046, 0.7822, 0.8803], ["Y", 0.1088, 0.5873, 0.7615], ["O", 0.3703, 0.7119, 0.8634], ["Y", 0.1291, 0.9134, 0.7263], ["Y", 0.6788, 0.0717, 0.6549], ["Y", 0.8925, 0.966, 0.8734], ["O", 0.0323, 0.6237, 0.8001], ["O", 0.2067, 0.3212, 0.6325], ["Y", 0.6084, 0.6267, 0.8287], ["O", 0.8206, 0.7838, 0.6948], ["O", 0.2515, 0.2651, 0.7994], ["P", 0.2575, 0.4069, 0.8038], ["Y", 0.3327, 0.5182, 0.9349], ["O", 0.0797, 0.3385, 0.694], ["O", 0.6432, 0.8399, 0.9621], ["O", 0.5317, 0.5573, 0.7328], ["O", 0.3702, 0.0922, 0.7218], ["O", 0.1692, 0.8223, 0.9638], ["O", 0.8183, 0.0043, 0.6834], ["P", 0.8902, 0.3222, 0.878], ["O", 0.3767, 0.6562, 0.6861], ["O", 0.2557, 0.8252, 0.7521], ["O", 0.8118, 0.637, 0.6359], ["O", 0.1265, 0.0404, 0.8495], ["Y", 0.5396, 0.7047, 0.7647], ["O", 0.349, 0.6485, 0.631], ["P", 0.807, 0.9056, 0.7084], ["O", 0.1648, 0.8302, 0.6363], ["Y", 0.0291, 0.1511, 0.6642], ["Y", 0.3673, 0.1876, 0.7655], ["O", 0.961, 0.3797, 0.7358], ["O", 0.2544, 0.9726, 0.8864], ["O", 0.8231, 0.2692, 0.6905], ["Y", 0.0171, 0.1953, 0.9304], ["O", 0.6771, 0.2863, 0.6348], ["O", 0.6422, 0.5107, 0.9051], ["O", 0.1315, 0.8161, 0.844], ["Y", 0.193, 0.6526, 0.6595], ["O", 0.5318, 0.1433, 0.9204], ["O", 0.0062, 0.5152, 0.6343], ["O", 0.2307, 0.8191, 0.6916], ["O", 0.3436, 0.346, 0.6759], ["O", 0.0088, 0.5214, 0.6912], ["O", 0.9435, 0.2164, 0.882], ["O", 0.0175, 0.5535, 0.9629], ["O", 0.7153, 0.6473, 0.7827], ["O", 0.6305, 0.7812, 0.8661], ["O", 0.1288, 0.9968, 0.7681], ["O", 0.1258, 0.0097, 0.6819], ["Y", 0.3377, 0.0191, 0.6688], ["O", 0.3186, 0.6204, 0.7428], ["P", 0.5083, 0.1643, 0.951], ["O", 0.4591, 0.4938, 0.8679], ["O", 0.8847, 0.3777, 0.9081], ["P", 0.563, 0.4452, 0.877], ["P", 0.3445, 0.3335, 0.6444], ["O", 0.032, 0.0209, 0.9586], ["Y", 0.6529, 0.9976, 0.9332], ["O", 0.6888, 0.4205, 0.6996], ["P", 0.3724, 0.8812, 0.7764], ["Y", 0.9577, 0.7745, 0.7903], ["Y", 0.1049, 0.9332, 0.9238], ["P", 0.2141, 0.9682, 0.8544], ["O", 0.1664, 0.3541, 0.9615], ["O", 0.2398, 0.261, 0.7405], ["O", 0.4025, 0.0235, 0.7854], ["Y", 0.9788, 0.831, 0.6568], ["O", 0.8853, 0.175, 0.6337], ["O", 0.8362, 0.8202, 0.8295], ["O", 0.5912, 0.3227, 0.7553], ["O", 0.3567, 0.0512, 0.8397], ["O", 0.6687, 0.489, 0.8527], ["O", 0.9893, 0.4493, 0.8598], ["Y", 0.8671, 0.56, 0.9208], ["P", 0.1507, 0.6834, 0.9512], ["Y", 0.5245, 0.6725, 0.6561], ["O", 0.9978, 0.9944, 0.6316], ["O", 0.8763, 0.9656, 0.7863], ["Y", 0.8082, 0.4568, 0.6607], ["O", 0.4736, 0.467, 0.632], ["O", 0.1501, 0.4104, 0.7833], ["Y", 0.2331, 0.2773, 0.8698], ["O", 0.7983, 0.9531, 0.9142], ["O", 0.4726, 0.9955, 0.6341], ["O", 0.533, 0.0261, 0.6902], ["O", 0.2163, 0.4182, 0.8344], ["O", 0.0856, 0.0886, 0.9005], ["P", 0.9673, 0.3754, 0.7035], ["O", 0.321, 0.7626, 0.7981], ["Y", 0.715, 0.5418, 0.7409], ["O", 0.908, 0.7713, 0.9062], ["O", 0.4635, 0.2858, 0.88], ["O", 0.5051, 0.537, 0.959], ["Y", 0.0563, 0.1491, 0.7651]]}, "definitions": "The barrier for holes is the channel's valence edge less the insulator's, and that for electrons is the insulator's conduction edge less the channel's. By our own rule, the glass's valence edge passes over one filled level for every 20 anions, which in oxides usually puts it 0.2 to 0.7 eV under the highest, and with nitrogen can put it further. Its conduction edge passes over up to as many empty levels that are spread over fewer than ten atoms.", "run_times": ["r²SCAN and HSE06 on the channel's crystal (4 atoms): 11 s on 16 vCPUs (Intel Xeon).", "melt, quench and vibrations of the glass with PET-MAD, 6 runs (101 atoms): 1,452 to 2,289 s each on 4 vCPUs (AMD EPYC).", "r²SCAN relaxation of the glass in the DFT code, 6 runs (101 atoms): 129 to 437 s each on 16 vCPUs (AMD EPYC).", "levels of the glass in the DFT code, once with HSE06 and twice with dielectric-dependent PBE0, 6 runs (101 atoms): 184 to 382 s each on 16 vCPUs (AMD EPYC).", "melt and quench of the insulator on the channel with PET-MAD, 10 runs (289 atoms): 930 to 1,934 s each on 16 vCPUs (AMD EPYC, Intel Xeon).", "r²SCAN relaxation of the stack in the DFT code, 10 runs (379 atoms): 433 to 1,016 s each on 16 vCPUs (AMD EPYC, Intel Xeon)."]}